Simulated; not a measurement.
{"step": "NiCl2* → NiCl* + Cl*", "covered_by": "Al*, 12 in the cell, or 12.8 a nm²", "face": "NiAl(110)", "about": "Part of a network of reactions for the thermal atomic layer deposition of NiAl on itself. The slab was cut from the crystal at rev-vdW-DF2's lattice (a = 2.881 Å), and is 6.2 Å thick, with its lowest 50% of atoms held and Al and Ni outermost. In rev-vdW-DF2 it had the lowest surface energy of 8 endings of 5 low-index faces that aren't polar, each in its smallest cell, at chemical potentials midway between those of the film's equilibria with its two neighbouring solids. In rev-vdW-DF2's tests of this slab with Cl, CO and an adatom, a finer k-mesh than the energies' moved an energy of adsorption by up to 0.02 eV (1.2%), a wider cell (where the site was the same) by 0.01 eV (1.1%), and more held layers by 0.04 eV (2.9%), where the percentages are of those energies' mean size.", "method": "Plane-wave PAW DFT in our DFT code. rev-vdW-DF2 made the structures and vibrations, from starts that learned potentials proposed, and r²SCAN+rVV10, optB88-vdW and RPBE are single points on those structures. optB88-vdW is close kin to rev-vdW-DF2, so their agreement shows little. RPBE has no dispersion, so it binds large fragments too weakly, to the slab and to each other. A star marks what is adsorbed. Energies are electronic, with no zero-point energy unless they say so. PET-MAD ran with D3 dispersion. The slab is Al32Ni32, with its lowest 32 atoms held, in a cell of 0.94 nm² by 25 Å, with a dipole correction. Its k-mesh is 2×2 shifted for structures and 3×3 for energies, which are extrapolated from a Gaussian smearing of 0.2 eV. Each energy had a search for lower electronic states. rev-vdW-DF2's also tested for a magnet, and the other methods have spin only where it found one. In a bond or a structure the slab's atoms are marked (s) and the layer's (l), and z is from the slab's highest atom under the layer alone. Atoms count as bonded within 1.22 times the sum of their covalent radii plus 0.1 Å, and hollows of different stacking aren't told apart. Wavenumbers are with the slab held still, so by the reduced mass the stretch of a bond to one of its atoms is too low, by up to about half where that atom is much the lighter. The layer is held still too, so the stretch of a heavy atom's bond to one of its light atoms can be several times too low. The layer serves as the surface. Its atoms stay near their places in the lowest arrangement found in which all touch the slab, and none of the slab's moves by over about 1.8 Å. Each energy is taken against that layer alone. Whatever the equation names is added to the whole layer. Whether such a layer would form, or last at a process's temperature, isn't tested here. Each reactant and product is at its lowest found, in a cell of its own with the whole layer.", "the_layer_alone_in_rev-vdW-DF2": {"copies_by_their_bonds": {"Al to 2 Al and 2 Ni": 8, "Al to 2 Al": 4}, "contacts_of_bonding_length_between_copies": {"Al–Al": 24}}, "search": "The learned potential PET-MAD began 18 scans and 40 guesses with the bonds half made, and refined the lowest. DFT tried 3 of its lowest paths, and a lower one may exist. Moves between sites are taken to be faster than the step.", "known_errors": ["Against 15 barriers of small molecules on Ru, Rh, Ir and NiAl, derived from measurements (three are those of functionals that match molecular beams, one of them RPBE), the mean absolute error was 0.41 eV (46% of the mean size) in rev-vdW-DF2, 0.50 (55%) in r²SCAN+rVV10, 0.35 (39%) in optB88-vdW and 0.16 (18%) in RPBE. On average rev-vdW-DF2 put the 7 from the gas 0.56 eV (77%) too low, the 5 splittings on the surface 0.29 eV (31%) too low and the 3 recombinations 0.28 eV (22%) too high. In rev-vdW-DF2, 29 differences between them of over 0.2 eV (0.87 on average) were 58% off, and 86% had the right sign. So rev-vdW-DF2 missed our pass mark (0.2 eV and 25%, with differences under 50% off and 85% right in sign). RPBE met it. Trends between faces are barely tested. No measured case had a halogen, a precursor or a large ligand, or was on Mo or a silicide.", "In all 26 whole reactions that were checked against tabulated enthalpies (of metal halides, carbonyls and RuO₄), all four methods put the way from the gaseous precursor to the film too far uphill, by a mean 1.6 to 1.9 eV a molecule (47% to 57% of the mean size). Their spread doesn't show this error, and how it's shared among the steps is unknown.", "That check is of clean faces. Among spectators only two values were checked, water's binding among O on Ru and CO's barrier to burning among O on Rh (with 0.44 of a layer, against the measured 0.5), and the mean absolute error was 0.18 eV (20% of the mean size) in rev-vdW-DF2, 0.33 (37%) in r²SCAN+rVV10, 0.18 (21%) in optB88-vdW and 0.27 (30%) in RPBE. These are too few for a pass.", "A lower arrangement may exist. A fragment that is no step's reactant has seldom had such a start.", "Of 161 random states and tops on covered faces, a search twice as long from another seed found one lower by over 0.1 eV for 29 (18%), by 1.12 eV at most, and only a higher one for 25. It found one for 1 of the 2 that had none.", "In 14 random cases with no spin in the narrower cells, VASP's r²SCAN+rVV10 gave the saddles' heights over their two ends within 0.008 eV of this program's on average (1.0% of their mean size), and 0.04 eV at worst."], "outcome": "The top is a saddle that was converged on DFT's forces, with a negative curvature along its mode. DFT relaxations from its two sides gave the structures before and after it. Those could stop at 0.05 eV/Å, so either may be a shelf and no true minimum.", "top_above_the_reactants_eV": {"covered": {"rev-vdW-DF2": 0.62, "r²SCAN+rVV10": 0.67, "optB88-vdW": 0.61, "RPBE": 0.68, "range": "0.07 eV, 11% of their mean size (0.06 eV without RPBE)"}, "clean": {"rev-vdW-DF2": 0.23, "r²SCAN+rVV10": 0.2, "optB88-vdW": 0.23, "RPBE": 0.37}}, "top_above_the_free_molecule_eV": {"covered": {"rev-vdW-DF2": -4.04, "r²SCAN+rVV10": -3.67, "optB88-vdW": -4.1, "RPBE": -3.13, "range": "0.97 eV, 26% of their mean size (0.43 eV without RPBE)", "signs": "agree"}, "clean": {"rev-vdW-DF2": -2.87, "r²SCAN+rVV10": -2.56, "optB88-vdW": -2.86, "RPBE": -1.63}}, "top_above_the_products_eV": {"covered": {"rev-vdW-DF2": 0.51, "r²SCAN+rVV10": 0.44, "optB88-vdW": 0.53, "RPBE": 0.73, "range": "0.29 eV, 52% of their mean size (0.09 eV without RPBE)"}, "clean": {"rev-vdW-DF2": 0.09, "r²SCAN+rVV10": 0.09, "optB88-vdW": 0.08, "RPBE": 0.12}}, "reaction_energy_eV": {"covered": {"rev-vdW-DF2": 0.1, "r²SCAN+rVV10": 0.23, "optB88-vdW": 0.08, "RPBE": -0.05, "range": "0.28 eV, 243% of their mean size (0.15 eV without RPBE)", "signs": "differ, but only by RPBE's"}, "clean": {"rev-vdW-DF2": 0.14, "r²SCAN+rVV10": 0.11, "optB88-vdW": 0.15, "RPBE": 0.25}}, "rise_of_the_top_from_the_clean_face_eV": {"rev-vdW-DF2": -1.17, "r²SCAN+rVV10": -1.11, "optB88-vdW": -1.23, "RPBE": -1.5, "range": "0.39 eV, 31% of their mean size (0.12 eV without RPBE)", "signs": "agree"}, "rates": {"about": "By transition-state theory, at kT/h over the highest in free energy of the top and the two sides, with no tunnelling, diffusion or count of equivalent paths. Where two fragments meet, a constant is per site, and is to be multiplied by both coverages. The adsorbate's atoms vibrate harmonically on a rigid slab, with imaginary modes and those under 50 cm⁻¹ raised to that, which understates the entropy of what is loosely bound. They leave out the layer's own vibrations and the entropy of its arrangements.", "°C": [200, 300, 400], "forward": {"rev-vdW-DF2_zero_point_change_to_the_top_eV": -0.02, "rev-vdW-DF2_prefactor_over_the_top_at_300_°C_per_s": "4.0e+12", "log10_rate_constant_per_s": {"rev-vdW-DF2": [6.2, 7.3, 8.1], "r²SCAN+rVV10": [5.6, 6.8, 7.7], "optB88-vdW": [6.3, 7.4, 8.2], "RPBE": [5.5, 6.7, 7.6], "range": [0.8, 0.7, 0.6], "range_without_RPBE": [0.7, 0.6, 0.5]}}, "backward": {"rev-vdW-DF2_zero_point_change_to_the_top_eV": -0.01, "rev-vdW-DF2_prefactor_over_the_top_at_300_°C_per_s": "1.5e+12", "log10_rate_constant_per_s": {"rev-vdW-DF2": [6.8, 7.7, 8.4], "r²SCAN+rVV10": [7.6, 8.4, 8.9], "optB88-vdW": [6.6, 7.6, 8.3], "RPBE": [4.4, 5.8, 6.8], "range": [3.2, 2.6, 2.1], "range_without_RPBE": [1.0, 0.8, 0.6]}}, "from_the_gas": {"about": "Of an ideal gas that is trapped at every collision, and then either leaves or takes this step, on 15 sites a nm².", "collisions_per_site_and_s_at_10_Pa": [7100.0, 6400.0, 5900.0], "log10_chance_per_collision": {"rev-vdW-DF2": [0.0, 0.0, 0.0], "r²SCAN+rVV10": [0.0, 0.0, 0.0], "optB88-vdW": [0.0, 0.0, 0.0], "RPBE": [0.0, 0.0, 0.0], "range": [0.0, 0.0, 0.0], "range_without_RPBE": [0.0, 0.0, 0.0]}}}, "in_rev-vdW-DF2": {"apart": {"NiCl2*": "Ni to 4 Al; Cl to 1 Al (×2)", "NiCl*": "Ni to 4 Al; Cl to 1 Al", "Cl*": "Cl to 1 Al"}, "along_the_path": {"before": {"eV_against_the_top_on_the_structures_mesh": -0.61, "parting_Ni1–Cl3_Å": 2.32, "bonded": "Ni to 4 Al; Cl to 1 Al (×2)"}, "top": {"eV_against_the_top_on_the_structures_mesh": 0.0, "parting_Ni1–Cl3_Å": 2.62, "bonded": "Ni to 4 Al; Cl to 1 Al; Cl to 2 Al"}, "after": {"eV_against_the_top_on_the_structures_mesh": -0.15, "parting_Ni1–Cl3_Å": 3.51, "bonded": "Ni to 4 Al; Cl to 1 Al; Cl to 2 Al"}}, "at_the_top": {"bonds_to_the_slab_Å": {"Ni1–Al(l)": [2.33, 2.34, 2.37, 2.38], "Cl2–Al(l)": [2.26], "Cl3–Al(l)": [2.32, 2.78]}, "own_bonds_Å": {"Ni1–Cl2": 2.33, "Ni1–Cl3": 2.62}, "bader_charge_e": "not given, as its basins were doubtful", "work_function_eV": {"the_layer_alone": 4.4, "with_it": 4.88}, "wavenumbers_cm-1": "82i 55 69 116 128 180 207 231 292", "structure_Å": "Ni1 0.00 0.00 3.71; Cl2 1.32 -0.92 5.39; Cl3 -2.51 0.47 4.30; Al(l) 1.98 -1.23 3.26; Al(l) -1.48 1.21 2.36; Al(l) -0.39 -1.37 1.87; Al(l) 1.20 1.10 1.98; Al(l) -4.35 0.89 2.27"}}, "doubts": ["Some of these results are doubtful; see the notes after them."], "notes_on_the_results": {"doubts": ["On PET-MAD 86 of 112 starts of NiCl2* broke up, so it may split as it lands. Its state is only the lowest that stayed whole.", "Cl* moves an atom of the slab or the layer by 0.8 Å, so it doesn't simply lie on the face as that was cut."]}, "run_times": ["a search for a fragment's layers with the learned potential PET-MAD (84 atoms): 852 s on 16 vCPUs (AMD EPYC).", "anneals by molecular dynamics, and relaxations with a learned potential, and not DFT (76 atoms): 113 s on one shared H100.", "relaxations with a learned potential, and not DFT (76 atoms): 1 s on one shared H100.", "rev-vdW-DF2 relaxation of a slab in our DFT code, 5 runs (76 atoms): 21 to 66 s each on 16 vCPUs (AMD EPYC).", "rev-vdW-DF2 single point on a slab in our DFT code, with a search for lower electronic states, 4 runs (76 to 79 atoms): 26 to 169 s each on 16 vCPUs (AMD EPYC).", "a search for a fragment's poses with the learned potential PET-MAD (79 atoms): 637 s on 16 vCPUs (Intel Xeon).", "a search for a step's saddles with the learned potential PET-MAD (79 atoms): 596 s on 16 vCPUs (AMD EPYC).", "rev-vdW-DF2 search for a saddle and its ends in our DFT code, with the learned potential PET-MAD choosing the steps (79 atoms): 1,418 s on 16 vCPUs (Intel Xeon).", "r²SCAN+rVV10 single point on a slab in our DFT code, with a search for lower electronic states, 2 runs (76 to 79 atoms): 98 to 309 s each on 16 vCPUs (AMD EPYC, Intel Xeon).", "optB88-vdW single point on a slab in our DFT code, with a search for lower electronic states, 2 runs (76 to 79 atoms): 43 s each on 16 vCPUs (Intel Xeon).", "RPBE single point on a slab in our DFT code, with a search for lower electronic states, 2 runs (76 to 79 atoms): 23 to 43 s each on 16 vCPUs (AMD EPYC).", "rev-vdW-DF2 force constants of an adsorbate by finite differences in our DFT code (79 atoms): 189 s on 16 vCPUs (AMD EPYC)."]}